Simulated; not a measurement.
{"formula": "BaAg2SnSe4", "space_group": "I222", "property": "point defect", "of": {"defect": "Se vacancy"}, "method": {"name": "HSE06 supercell at one k-point, with the atoms held where r²SCAN+rVV10 left them after a search in PBEsol, and corrected for its size", "program": "VASP 6.6.1, with our DFT code for the band gap and the permittivities, and pydefect 0.10.1 for the correction", "known_error": "Seven anion vacancies' levels were 0.5 eV from measured ones on average."}, "notes": ["Charges from +2 to 0 were calculated, in a supercell of 48 atoms whose images lie 11.2 Å apart. There, at one mean-value k-point, away from Γ, VASP relaxed six defect structures with PBEsol, and then, with r²SCAN+rVV10, the best at each charge that the defect held. A relaxation stops, often at its first step in the second functional, once it is predicted to gain under 4 meV more in the first or 8 meV in the second, and that gain is counted. One that runs out of steps may have up to 50 meV left. The size correction (after Kumagai and Oba) uses a static permittivity of 10.6 to 14.5 by axis.", "VASP then ran HSE06 on one of the defect's structures and on the perfect cell, with the atoms held. Those are the states that were stable in r²SCAN or might become so, and the hybrid hasn't tested any other charge. The valence-band top is the perfect cell's highest level, moved by r²SCAN's step from its k-point to the true top, and the gap of 0.9 eV is HSE06's by our DFT code. These values leave out spin–orbit coupling, which hardly changes the ground state's gap.", "The remaining notes are on the crystal's structure and ground state.", "r²SCAN+rVV10 puts Cu's and Ag's filled d levels too high, so such a compound's gap is typically 0.6 to 1.1 eV too narrow, and can close."], "caution": "Some of these results are doubtful; see the notes after them.", "structure": {"cell": {"a": 7.14, "b": 7.463, "c": 8.339}, "sites": [["Ag", "4i", 0, 0, 0.3208], ["Ba", "2b", 0.5, 0, 0], ["Sn", "2d", 0, 0.5, 0], ["Se", "8k", 0.205, 0.3019, 0.1738]], "relaxed_in": "r²SCAN+rVV10", "starting_structure": "a measured one from the Crystallography Open Database"}, "values": {"host_band_gap_eV": 0.87, "stable_charges": [0], "further_charges_may_be_stable": true, "transition_levels": []}, "ground_state": {"method": "r²SCAN+rVV10", "program": "our DFT code", "energy_above_hull_meV_per_atom": 0, "magnetic_order": "none"}, "notes_on_the_results": {"notes": ["The defect is neutral at every Fermi level, with no level found in the gap. No positive state was found to be stable in the gap. No negative state was found to be stable in the gap.", "Counting from the valence-band top, the study from r²SCAN+rVV10's energies, in the same gap, has no level in the gap.", "At a charge of 0, its nearest Sn (at first 2.54 Å away) moves about 0.6 Å inwards, and its 2 nearest Ag (at first 2.57 to 2.95 Å away) move by up to 0.1 Å outwards and 0.3 Å inwards.", "No run was made at a negative charge, since the search stops where PBEsol shows no level of the defect's own for more electrons, so such a state isn't ruled out."]}, "run_times": {"this_property": ["Our DFT code, r²SCAN single point, 2 runs (8 atoms): 7 s (45 k-points) and 13 s (192 k-points) on 4 vCPUs (AMD EPYC).", "Our DFT code, r²SCAN single point with band energies, 2 runs (8 atoms, 108 k-points): 13 s (bands at 8 k-points) and 33 s (bands at 95 k-points) on 4 vCPUs (AMD EPYC).", "Our DFT code, HSE06 single point with band energies (8 atoms, 4×4×4 k-mesh, bands at 2 k-points): 62 s on 16 vCPUs (AMD EPYC).", "Our DFT code, HSE06 single point (8 atoms, 4×4×4 k-mesh): 48 s on 16 vCPUs (AMD EPYC).", "Our DFT code, r²SCAN single point with band energies (8 atoms, 96 k-points, bands at 4 k-points): 14 s on 4 vCPUs (AMD EPYC).", "Our DFT code, r²SCAN DFPT Γ-point phonons, permittivity and Born charges with their ground state (8 atoms, 192 k-points, 8×8×8 k-mesh for the density and further k-points of its own for the field's response): 1.9 min on 16 vCPUs (AMD EPYC).", "pydefect, finite-size charge corrections, 3 runs: 2 s each on 4 vCPUs (AMD EPYC), summing to 6 s.", "Its runs, timed or not, include those on the perfect crystal, and the semilocal search for the defect's structures."]}}